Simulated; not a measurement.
{"property": "hyperfine couplings of a paramagnetic defect, as ESR and ENDOR would see them", "host": "monoclinic HfO₂", "formula": "HfO2", "defect": "Mo on a site of Hf", "symbol": "Mo_Hf", "charge": -1, "spin_S": "3/2", "method": "Every coupling is calculated by DFT, and not measured, in the plane-wave PAW program VASP 6.6.1 (a patched build), with the tensors as in Szász, Hornos, Marsman and Gali (Phys. Rev. B 88, 075202). Each is under its method's name: the screened hybrid HSE06; DD-PBE0, an unscreened hybrid with a share of 1/ε∞ = 0.22 of exact exchange (with ε∞ from r²SCAN in our DFT code); the meta-GGA r²SCAN; or the GGA PBEsol. With less exact exchange a trapped carrier tends to spread further. The cell has 144 sites, on r²SCAN's lattice from our DFT code, with the Γ point alone, a cutoff of 400 eV and the PAW files Hf_sv, Mo_sv_GW and O. The starting structure and the spin came from an earlier search over sites, shapes and spins, in r²SCAN and HSE06 in our DFT code. HSE06 relaxed it at that spin, aiming at forces under 0.05 eV/Å. Each method was then made self-consistent at that one structure and spin, from HSE06's orbitals. The contact term includes VASP's perturbative term for the core's polarisation at Mo and O, which VASP finds with a GGA's potential in every method. It leaves out the frozen core's polarisation at Hf. No quadrupole coupling is given for Hf, as the field gradient there depends too much on the PAW file or on spin–orbit coupling. No zero-field splitting is given, since this method can't give one for spins on heavier atoms or on separate anions. The calculation is scalar-relativistic, with no spin–orbit coupling, and so has no g shift and no orbital term. It has no vibrations either. Nuclear spins, moments and abundances are from EasySpin's table, after Stone (IAEA INDC(NDS)-0658 and 0650).", "lab_check": "For transition-metal guests' own nuclei, the method missed its check against 28 measured couplings: HSE06's median error in a coupling's size was 39%, with 8 within 30%. DD-PBE0's was 39%, r²SCAN's 51% and PBEsol's 48%. Even the 16 d³ and d⁵ ions of V to Fe, which have little orbital moment, were all too small in size in HSE06, by 30 to 57%. The 5 d⁷ and d⁸ ions of Co, Ni and Cu, whose orbital term is left out, were all too large, by 15 to 216%. For nuclei other than transition-metal guests' own, the method passed its check against 73 measured couplings of 45 centres: HSE06's median error in a coupling's size was 7%, with 65 within 30%. DD-PBE0's was 7%, r²SCAN's 10% and PBEsol's 19%. HSE06's median error in 16 measured quadrupole couplings' sizes was 8%, and 58 of 71 centres had the point group of their source's model. Signs weren't checked, and many of the measured values were read from abstracts or from others' tables. Another 8 measured centres have no finished calculation.", "known_error": "In tests in HSE06 on a few centres, the largest coupling of the atom with the most spin changed by up to 7% in a cell twice as large (5 centres, in SiC, AlN, Si₃N₄ and HfO₂), by up to 3% with a higher cutoff and finer grids (9 centres), and by under 1% when relaxed further (10). In the first two of those tests, weaker couplings changed by up to 11% and 6%. All of those were at the Γ point. For five more centres in smaller cells of InGaZnO₄, In₂O₃ and ZnO, three of them at a mean-value point, the higher cutoff and finer grids changed none by over 4%. In narrower gaps the spin reaches further, and the errors are larger: for Se⁺ in Si, in PBEsol, 512 sites on a mesh changed the nearest Si's coupling by about 20%, and a weaker one by over a factor of two. Each PAW file was tested on a few small radicals or free ions, against all-electron X2C in PySCF in the same functional, with the coupling's operator by our own code. Each isotope below has VASP's error in a for the worst test with s-like spin, and for the worst with pure p or d spin, whose a comes from polarisation alone, where there was such a test. Those errors are percentages of the all-electron HSE06 value, and a positive one lies on the side away from zero. With p or d spin, much of r²SCAN's and PBEsol's difference from HSE06 in a is this error in the core's treatment, so b and the atoms' spins compare the functionals more fairly. The field gradients weren't tested in that way. Quadrupole couplings of B, Zn, Ga, Ge and In may be somewhat off. Searching 47 defects again, with three times the random moves, found a state that was over 0.1 eV lower at 5 of their 154 stable charges (3%), all in oxides.", "definitions": "Couplings are for H = S·A·I, with the state's whole spin S, and include the sign of the isotope's magnetic moment. The isotropic part a is the contact term. The axial part b is half of the dipolar principal value of largest size, so an axial tensor has a + 2b along its axis and a − b across it. At g = 2, 28.0 MHz splits a line by 1 mT. Vzz is the electric field gradient's principal value of largest size, and η is |Vxx − Vyy|/|Vzz|. In the methods other than HSE06, b and Vzz are from the principal values whose axes lie nearest to HSE06's. An atom's spin is the net spin, in electrons, of all the space that is nearer to it than to any other atom, so a vacancy's is shared among its neighbours. The parts by angular momentum are those within its PAW sphere, which misses much of a diffuse orbital and can take in some of a neighbour's. Places are in Å from the defect's middle. They and the axes are in the Cartesian frame of the primitive cell below. A small v is a vacancy.", "notes": ["Spin lies in the d shell of Mo. Except in high-spin d⁵ and octahedral d³, the missing orbital term can change its couplings by up to a factor of three, or even their sign."], "structure_in_HSE06": {"in_words": "One Mo lies on a 7-fold site of Hf, with 6 O at 2.02 to 2.24 Å.", "atoms_as_element_x_y_z_spin": ["Mo 0.00 0.00 0.00 2.44", "O 1.74 -1.02 0.12 0.09", "O 0.72 0.78 1.76 0.07", "O 1.07 1.58 -0.90 0.07", "O -1.16 -1.50 1.04 0.06", "O -1.68 1.22 0.82 0.06", "O -0.75 -1.35 -1.62 0.06", "O -1.34 1.26 -1.96 0.05"]}, "spin_on_all_atoms_by_element": {"HSE06": {"Hf": 0.06, "Mo": 2.44, "O": 0.49}, "DD-PBE0": {"Hf": 0.07, "Mo": 2.43, "O": 0.5}, "r²SCAN": {"Hf": 0.09, "Mo": 2.4, "O": 0.52}, "PBEsol": {"Hf": 0.13, "Mo": 2.29, "O": 0.59}}, "isotopes": {"⁹⁵Mo": {"I": "5/2", "γ/2π_MHz/T": -2.788, "Q_barn": -0.022, "natural_abundance_percent": 15.92, "tests_on_radicals": {"with pure d spin": {"all_electron_a_in_HSE06_MHz": 182, "VASP's_error_percent": {"HSE06": -7, "r²SCAN": -14, "PBEsol": -7}}}}, "¹⁷O": {"I": "5/2", "γ/2π_MHz/T": -5.774, "Q_barn": -0.0256, "natural_abundance_percent": 0.038, "tests_on_radicals": {"with s-like spin": {"all_electron_a_in_HSE06_MHz": -275, "VASP's_error_percent": {"HSE06": 3, "r²SCAN": 15, "PBEsol": 6}}, "with pure p spin": {"all_electron_a_in_HSE06_MHz": -58.8, "VASP's_error_percent": {"HSE06": 5, "r²SCAN": 69, "PBEsol": 19}}, "VASP's_error_in_b_in_HSE06_percent": 2}}, "¹⁷⁷Hf": {"I": "7/2", "γ/2π_MHz/T": 1.728, "Q_barn": 3.37, "natural_abundance_percent": 18.6, "tests_on_radicals": {"with pure d spin": "none", "with s-like spin": {"all_electron_a_in_HSE06_MHz": 511, "VASP's_error_percent": {"HSE06": 10, "r²SCAN": 10, "PBEsol": 12}}, "VASP's_error_in_b_in_HSE06_percent": -7}}}, "about_the_shells": "No symmetry was imposed on the runs. The approximate point group has those of the crystal's operations that keep the nearby atoms within 0.07 Å (0.2 Å in a flexible network, if its bonds match), and the main spins and their couplings within 15%, in HSE06 or on a mesh if one was run. Spins and tensors are averaged over it, since the supercell and its k-point often have less symmetry than the defect. Where they split like nuclei by more than that, the group found is too low. A shell is the nuclei of one element that lie about as far from the defect's middle and whose principal values match within about 5% of the largest, by symmetry or by chance. Its values are their mean, and its place, neighbours and axis are those of one of them. Only the defect's own atoms, those with the most spin and the most strongly coupled are given, and none that lies nearly as close to the defect's image in the next cell. The values are for one frozen structure, whose spin can be gathered on fewer atoms than ESR finds. A real centre that hops or tunnels between like distortions shows their average, and one on another of the host's sites may differ.", "approximate_point_group": "C1", "shells": [{"nucleus": "⁹⁵Mo", "count": 1, "role": "the defect's own and the one with the most spin in HSE06", "place_Å": "0.00 0.00 0.00", "neighbours": "6 O at 2.02 to 2.24 Å", "spin_on_each_atom": {"HSE06": 2.445, "DD-PBE0": 2.433, "r²SCAN": 2.398, "PBEsol": 2.289}, "spin_in_its_sphere_in_HSE06": {"s": 0.009, "p": -0.003, "d": 2.174, "f": 0.002}, "isotropic_a_MHz": {"HSE06": 94.4, "DD-PBE0": 94.5, "r²SCAN": 88.7, "PBEsol": 63.0}, "core's_part_of_a_in_HSE06_MHz": 17.0, "axial_b_MHz": {"HSE06": -2.12, "DD-PBE0": -2.15, "r²SCAN": -1.85, "PBEsol": -2.35}, "principal_values_in_HSE06_MHz": [98.2, 94.8, 90.1], "quadrupole_coupling_eQVzz/h_MHz": {"HSE06": -0.86, "DD-PBE0": -0.85, "r²SCAN": -0.94, "PBEsol": -0.73}, "η_in_HSE06": 0.34}, {"nucleus": "¹⁷O", "count": 1, "place_Å": "-1.34 1.26 -1.96", "from_the_nearest_atom_with_the_most_spin_Å": 2.69, "neighbours": "3 Hf at 2.08 to 2.13 Å", "spin_on_each_atom": {"HSE06": 0.051, "DD-PBE0": 0.051, "r²SCAN": 0.051, "PBEsol": 0.057}, "spin_in_its_sphere_in_HSE06": {"s": 0.004, "p": 0.025}, "isotropic_a_MHz": {"HSE06": -11.3, "DD-PBE0": -11.3, "r²SCAN": -12.5, "PBEsol": -11.7}, "core's_part_of_a_in_HSE06_MHz": 1.29, "axial_b_MHz": {"HSE06": -1.83, "DD-PBE0": -1.85, "r²SCAN": -1.92, "PBEsol": -1.85}, "principal_values_in_HSE06_MHz": [-15.0, -9.59, -9.32], "axis_of_b_in_HSE06": "0.52 -0.50 0.69", "quadrupole_coupling_eQVzz/h_MHz": {"HSE06": 1.79, "DD-PBE0": 1.75, "r²SCAN": 1.67, "PBEsol": 1.42}, "η_in_HSE06": 0.38}, {"nucleus": "¹⁷⁷Hf", "count": 1, "place_Å": "2.42 -0.35 2.00", "from_the_nearest_atom_with_the_most_spin_Å": 3.16, "neighbours": "7 O at 2.05 to 2.24 Å", "spin_on_each_atom": {"HSE06": 0.003, "DD-PBE0": 0.003, "r²SCAN": 0.004, "PBEsol": 0.008}, "spin_in_its_sphere_in_HSE06": {"s": 0.001, "d": 0.001}, "isotropic_a_MHz": {"HSE06": 7.57, "DD-PBE0": 7.75, "r²SCAN": 7.54, "PBEsol": 9.72}, "axial_b_MHz": {"HSE06": -0.17, "DD-PBE0": -0.17, "r²SCAN": -0.16, "PBEsol": -0.18}, "principal_values_in_HSE06_MHz": [7.91, 7.58, 7.23]}, {"nucleus": "¹⁷O", "count": 1, "place_Å": "-1.68 1.22 0.82", "from_the_nearest_atom_with_the_most_spin_Å": 2.23, "neighbours": "3 Hf at 2.12 to 2.24 Å and 1 Mo at 2.23 Å", "spin_on_each_atom": {"HSE06": 0.06, "DD-PBE0": 0.061, "r²SCAN": 0.063, "PBEsol": 0.069}, "spin_in_its_sphere_in_HSE06": {"s": 0.001, "p": 0.017}, "isotropic_a_MHz": {"HSE06": -3.85, "DD-PBE0": -3.89, "r²SCAN": -6.1, "PBEsol": -3.63}, "core's_part_of_a_in_HSE06_MHz": 1.04, "axial_b_MHz": {"HSE06": 1.28, "DD-PBE0": 1.28, "r²SCAN": 1.24, "PBEsol": 1.33}, "principal_values_in_HSE06_MHz": [-5.41, -4.86, -1.29], "axis_of_b_in_HSE06": "-0.26 0.37 0.89", "quadrupole_coupling_eQVzz/h_MHz": {"HSE06": -0.71, "DD-PBE0": -0.73, "r²SCAN": -0.8, "PBEsol": -0.93}, "η_in_HSE06": 0.81}, {"nucleus": "¹⁷⁷Hf", "count": 1, "place_Å": "-0.51 2.25 2.42", "from_the_nearest_atom_with_the_most_spin_Å": 3.35, "neighbours": "7 O at 2.03 to 2.24 Å", "spin_on_each_atom": {"HSE06": 0.007, "DD-PBE0": 0.008, "r²SCAN": 0.01, "PBEsol": 0.014}, "spin_in_its_sphere_in_HSE06": {"d": 0.007}, "isotropic_a_MHz": {"HSE06": 4.8, "DD-PBE0": 4.89, "r²SCAN": 4.58, "PBEsol": 5.68}, "axial_b_MHz": {"HSE06": -0.19, "DD-PBE0": -0.2, "r²SCAN": -0.19, "PBEsol": -0.26}, "principal_values_in_HSE06_MHz": [5.19, 4.81, 4.41]}, {"nucleus": "¹⁷O", "count": 1, "place_Å": "1.74 -1.02 0.12", "from_the_nearest_atom_with_the_most_spin_Å": 2.02, "neighbours": "2 Hf at 2.00 to 2.11 Å and 1 Mo at 2.02 Å", "spin_on_each_atom": {"HSE06": 0.091, "DD-PBE0": 0.092, "r²SCAN": 0.093, "PBEsol": 0.101}, "spin_in_its_sphere_in_HSE06": {"s": -0.001, "p": 0.021}, "isotropic_a_MHz": {"HSE06": 1.26, "DD-PBE0": 1.2, "r²SCAN": -1.95, "PBEsol": 1.79}, "core's_part_of_a_in_HSE06_MHz": 1.47, "axial_b_MHz": {"HSE06": 1.87, "DD-PBE0": 1.86, "r²SCAN": 1.72, "PBEsol": 1.87}, "principal_values_in_HSE06_MHz": [5.0, -1.08, -0.13], "axis_of_b_in_HSE06": "0.83 -0.35 0.44", "quadrupole_coupling_eQVzz/h_MHz": {"HSE06": -1.5, "DD-PBE0": -1.48, "r²SCAN": -1.37, "PBEsol": -1.39}, "η_in_HSE06": 0.58}, {"nucleus": "¹⁷O", "count": 1, "place_Å": "1.07 1.58 -0.90", "from_the_nearest_atom_with_the_most_spin_Å": 2.11, "neighbours": "2 Hf at 2.02 to 2.10 Å and 1 Mo at 2.11 Å", "spin_on_each_atom": {"HSE06": 0.07, "DD-PBE0": 0.071, "r²SCAN": 0.073, "PBEsol": 0.079}, "spin_in_its_sphere_in_HSE06": {"s": -0.001, "p": 0.014}, "isotropic_a_MHz": {"HSE06": 2.35, "DD-PBE0": 2.23, "r²SCAN": -0.65, "PBEsol": 2.52}, "core's_part_of_a_in_HSE06_MHz": 0.97, "axial_b_MHz": {"HSE06": 1.33, "DD-PBE0": 1.32, "r²SCAN": 1.18, "PBEsol": 1.36}, "principal_values_in_HSE06_MHz": [5.0, 2.11, -0.05], "quadrupole_coupling_eQVzz/h_MHz": {"HSE06": -2.07, "DD-PBE0": -2.05, "r²SCAN": -1.94, "PBEsol": -2.03}, "η_in_HSE06": 0.54}, {"nucleus": "¹⁷⁷Hf", "count": 1, "place_Å": "-2.71 -0.33 1.98", "from_the_nearest_atom_with_the_most_spin_Å": 3.38, "neighbours": "7 O at 2.05 to 2.26 Å", "spin_on_each_atom": {"HSE06": 0.002, "DD-PBE0": 0.003, "r²SCAN": 0.004, "PBEsol": 0.006}, "spin_in_its_sphere_in_HSE06": {"d": 0.002}, "isotropic_a_MHz": {"HSE06": 4.11, "DD-PBE0": 4.24, "r²SCAN": 4.31, "PBEsol": 5.67}, "axial_b_MHz": {"HSE06": -0.13, "DD-PBE0": -0.13, "r²SCAN": -0.13, "PBEsol": -0.15}, "principal_values_in_HSE06_MHz": [4.35, 4.13, 3.84]}], "agreement_between_methods": {"about": "Each is against HSE06. The overlap is 1 − Σ|s − s′|/Σ(|s| + |s′|) over all atoms, and is 1 where their spins are the same. The counts and the mean are over the shells above that have a principal value of 5 MHz or more in HSE06, and the mean is of the changes' sizes, in the principal value whose axis lies nearest to that of HSE06's largest. DD-PBE0 has nearly HSE06's share of exact exchange in this host, so their agreement is little test.", "DD-PBE0": {"overlap_of_the_atoms'_spins": 1.0, "shells_with_the_same_sign_of_a": "7 of 7", "same_strongest_shell": true, "mean_change_in_the_largest_principal_value_percent": 1}, "r²SCAN": {"overlap_of_the_atoms'_spins": 0.98, "shells_with_the_same_sign_of_a": "5 of 7", "same_strongest_shell": true, "mean_change_in_the_largest_principal_value_percent": 28}, "PBEsol": {"overlap_of_the_atoms'_spins": 0.95, "shells_with_the_same_sign_of_a": "7 of 7", "same_strongest_shell": true, "mean_change_in_the_largest_principal_value_percent": 14}}, "host_crystal": {"space_group": "P2_1/c", "primitive_cell_Å": ["5.1136 0.0000 -0.0068", "0.0000 5.1816 0.0000", "-0.8647 0.0000 5.2237"], "supercell_matrix": [[-1, 2, -1], [1, 2, 1], [2, -1, -1]], "nearest_image_Å": 12.4}, "run_times": ["a rough start in PBEsol or PBEsol+U, an HSE06 relaxation, and the couplings in HSE06 and then in the three other methods, in VASP (144 atoms): 7,814 s on 16 vCPUs (AMD EPYC)."]}